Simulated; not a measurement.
{"series": "A free film of a compound in the phase tetragonal (P4₂/nmc) with (101) faces, 3 layers of cations thick, at its crystal's own lattice, with 4 × (H2O taken up) on each face of the cell", "what_changes": "the compound", "about": "These values are gathered from the members' own records, and the series may have further members that aren't given here. A pair of members is compared in the methods that have both. The methods disagree on it if two put it in opposite orders, each by more than any stated margin, and it's otherwise too close to tell if one is within that margin. Signs are counted likewise. A percentage is null where the mean size is within the margin. Agreement between methods doesn't show that they're right.", "quantities": [{"quantity": "the mean surface energy of its two faces, against free H2O at 0 K, in J/m²", "methods_and_checks": ["Single points, in VASP unless another code is named, on r²SCAN+rVV10 structures that the learned potential PET-MAD searched, at 0 K with static nuclei. One-shot HSE06 is HSE06's energy and levels on r²SCAN+rVV10's orbitals, without self-consistency. r²SCAN+rVV10's adsorption energies of water, with no vibrations, against 10 heats measured on oxides' powders: 39% off on average (our mark is 25%), and 10 are too large in size; the changes between them are 59% off (mark 50%), and 26 of 33 go the right way. This missed our marks. r²SCAN+rVV10's adsorption energies of water and ammonia, with no vibrations, against 6 from thermal desorption off single faces of TiO2 and MgO: 24% off on average (our mark is 25%), and 5 are too large in size; the changes between them are 40% off (mark 50%), and 6 of 6 go the right way. This met our marks. r²SCAN+rVV10's surface energies with water, against 7 measured on powders: 62% off on average (our mark is 25%), and 0 are too large in size; the changes between them are 92% off (mark 50%), and 13 of 17 go the right way. This missed our marks. A search with twice the effort, from another seed, found a lower form, by over 0.02 J/m², in 3 of 34 films with an ending or moved ions that keep their phase. The largest gain was 0.09 J/m², or 8% of their mean surface energy. The records give the forms so found, but a film with no such start may have missed as much."], "members": [{"member": "HfO2", "note": "A film that we count as having left this phase is 0.11 J/m² lower in r²SCAN+rVV10. Any faces with which it leaves its phase are passed over, so its faces needn't be those that it has at other thicknesses. The bare film that its change counts from is only metastable, 0.05 J/m² over one that has left the phase, in r²SCAN+rVV10.", "r²SCAN+rVV10": -0.293, "r²SCAN": -0.327, "PBEsol": -0.35, "LDA": -0.673, "one-shot HSE06": -0.185, "HSE06": -0.191}, {"member": "ZrO2", "r²SCAN+rVV10": -0.305, "r²SCAN": -0.331, "PBEsol": -0.345, "LDA": -0.655, "one-shot HSE06": -0.185, "HSE06": -0.19}, {"member": "Hf0.5Zr0.5O2", "note": "A film that we count as having left this phase is 0.06 J/m² lower in r²SCAN+rVV10. The bare film that its change counts from is only metastable, 0.02 J/m² over one that has left the phase, in r²SCAN+rVV10.", "r²SCAN+rVV10": -0.301, "r²SCAN": -0.332, "PBEsol": -0.348, "LDA": -0.663, "one-shot HSE06": -0.189, "HSE06": -0.195}], "agreement": {"margin": 0.02, "all methods": {"on_each_member's_sign": {"agree": 3, "disagree": 0}, "on_each_pair's_order": {"agree": 0, "disagree": 0, "too_close_to_tell": 3}}, "r²SCAN against r²SCAN+rVV10": {"on_each_member's_sign": {"agree": 3, "disagree": 0}, "on_each_pair's_order": {"agree": 0, "disagree": 0, "too_close_to_tell": 3}, "mean_difference": -0.0303, "mean_absolute_difference_as_percent_of_the_mean_size": 10.1, "mean_absolute_difference_in_changes_between_members_as_percent_of_their_mean_size": null}, "PBEsol against r²SCAN+rVV10": {"on_each_member's_sign": {"agree": 3, "disagree": 0}, "on_each_pair's_order": {"agree": 0, "disagree": 0, "too_close_to_tell": 3}, "mean_difference": -0.048, "mean_absolute_difference_as_percent_of_the_mean_size": 16.0, "mean_absolute_difference_in_changes_between_members_as_percent_of_their_mean_size": null}, "LDA against r²SCAN+rVV10": {"on_each_member's_sign": {"agree": 3, "disagree": 0}, "on_each_pair's_order": {"agree": 0, "disagree": 0, "too_close_to_tell": 3}, "mean_difference": -0.364, "mean_absolute_difference_as_percent_of_the_mean_size": 121.5, "mean_absolute_difference_in_changes_between_members_as_percent_of_their_mean_size": null}, "one-shot HSE06 against r²SCAN+rVV10": {"on_each_member's_sign": {"agree": 3, "disagree": 0}, "on_each_pair's_order": {"agree": 0, "disagree": 0, "too_close_to_tell": 3}, "mean_difference": 0.113, "mean_absolute_difference_as_percent_of_the_mean_size": 37.8, "mean_absolute_difference_in_changes_between_members_as_percent_of_their_mean_size": null}, "HSE06 against r²SCAN+rVV10": {"on_each_member's_sign": {"agree": 3, "disagree": 0}, "on_each_pair's_order": {"agree": 0, "disagree": 0, "too_close_to_tell": 3}, "mean_difference": 0.108, "mean_absolute_difference_as_percent_of_the_mean_size": 35.9, "mean_absolute_difference_in_changes_between_members_as_percent_of_their_mean_size": null}}}, {"quantity": "the film's energy over the compound's usual crystal, against free H2O at 0 K, in meV per cation", "methods_and_checks": ["Single points, in VASP unless another code is named, on r²SCAN+rVV10 structures that the learned potential PET-MAD searched, at 0 K with static nuclei. One-shot HSE06 is HSE06's energy and levels on r²SCAN+rVV10's orbitals, without self-consistency. r²SCAN+rVV10's adsorption energies of water, with no vibrations, against 10 heats measured on oxides' powders: 39% off on average (our mark is 25%), and 10 are too large in size; the changes between them are 59% off (mark 50%), and 26 of 33 go the right way. This missed our marks. r²SCAN+rVV10's adsorption energies of water and ammonia, with no vibrations, against 6 from thermal desorption off single faces of TiO2 and MgO: 24% off on average (our mark is 25%), and 5 are too large in size; the changes between them are 40% off (mark 50%), and 6 of 6 go the right way. This met our marks. r²SCAN+rVV10's surface energies with water, against 7 measured on powders: 62% off on average (our mark is 25%), and 0 are too large in size; the changes between them are 92% off (mark 50%), and 13 of 17 go the right way. This missed our marks. A search with twice the effort, from another seed, found a lower form, by over 0.02 J/m², in 3 of 34 films with an ending or moved ions that keep their phase. The largest gain was 0.09 J/m², or 8% of their mean surface energy. The records give the forms so found, but a film with no such start may have missed as much."], "members": [{"member": "HfO2", "note": "A film that we count as having left this phase is 0.11 J/m² lower in r²SCAN+rVV10. Any faces with which it leaves its phase are passed over, so its faces needn't be those that it has at other thicknesses. The bare film that its change counts from is only metastable, 0.05 J/m² over one that has left the phase, in r²SCAN+rVV10.", "r²SCAN+rVV10": -8.6, "r²SCAN": -4.7, "PBEsol": -27.7, "LDA": -198.5, "one-shot HSE06": 69.4, "HSE06": 65.8}, {"member": "ZrO2", "r²SCAN+rVV10": -83.3, "r²SCAN": -77.0, "PBEsol": -84.5, "LDA": -255.2, "one-shot HSE06": 9.1, "HSE06": 5.7}, {"member": "Hf0.5Zr0.5O2", "note": "A film that we count as having left this phase is 0.06 J/m² lower in r²SCAN+rVV10. The bare film that its change counts from is only metastable, 0.02 J/m² over one that has left the phase, in r²SCAN+rVV10.", "r²SCAN+rVV10": -46.4, "r²SCAN": -41.6, "PBEsol": -56.5, "LDA": -226.3, "one-shot HSE06": 37.1, "HSE06": 33.6}], "agreement": {"margin": 3.0, "all methods": {"on_each_member's_sign": {"agree": 0, "disagree": 3}, "on_each_pair's_order": {"agree": 3, "disagree": 0}}, "r²SCAN against r²SCAN+rVV10": {"on_each_member's_sign": {"agree": 3, "disagree": 0}, "on_each_pair's_order": {"agree": 3, "disagree": 0}, "mean_difference": 5.0, "mean_absolute_difference_as_percent_of_the_mean_size": 10.8, "mean_absolute_difference_in_changes_between_members_as_percent_of_their_mean_size": 3.2}, "PBEsol against r²SCAN+rVV10": {"on_each_member's_sign": {"agree": 3, "disagree": 0}, "on_each_pair's_order": {"agree": 3, "disagree": 0}, "mean_difference": -10.1, "mean_absolute_difference_as_percent_of_the_mean_size": 22.0, "mean_absolute_difference_in_changes_between_members_as_percent_of_their_mean_size": 24.0}, "LDA against r²SCAN+rVV10": {"on_each_member's_sign": {"agree": 3, "disagree": 0}, "on_each_pair's_order": {"agree": 3, "disagree": 0}, "mean_difference": -181.0, "mean_absolute_difference_as_percent_of_the_mean_size": 391.7, "mean_absolute_difference_in_changes_between_members_as_percent_of_their_mean_size": 24.1}, "one-shot HSE06 against r²SCAN+rVV10": {"on_each_member's_sign": {"agree": 0, "disagree": 3}, "on_each_pair's_order": {"agree": 3, "disagree": 0}, "mean_difference": 84.6, "mean_absolute_difference_as_percent_of_the_mean_size": 183.6, "mean_absolute_difference_in_changes_between_members_as_percent_of_their_mean_size": 19.3}, "HSE06 against r²SCAN+rVV10": {"on_each_member's_sign": {"agree": 0, "disagree": 3}, "on_each_pair's_order": {"agree": 3, "disagree": 0}, "mean_difference": 81.1, "mean_absolute_difference_as_percent_of_the_mean_size": 176.0, "mean_absolute_difference_in_changes_between_members_as_percent_of_their_mean_size": 19.5}}}, {"quantity": "the film's gap, in eV", "methods_and_checks": ["Single points, in VASP unless another code is named, on r²SCAN+rVV10 structures that the learned potential PET-MAD searched, at 0 K with static nuclei. One-shot HSE06 is HSE06's energy and levels on r²SCAN+rVV10's orbitals, without self-consistency. The crystals' ionisation energies in HSE06, one-shot or self-consistent, against 9 from photoemission on oxides and GaN: 7% off on average (our mark is 10%), and 3 are too large in size; the changes between them are 71% off (mark 50%), and 24 of 27 go the right way. This missed our marks. A search with twice the effort, from another seed, found a lower form, by over 0.02 J/m², in 3 of 34 films with an ending or moved ions that keep their phase. The largest gain was 0.09 J/m², or 8% of their mean surface energy. The records give the forms so found, but a film with no such start may have missed as much. With hydrogen on the faces, the levels depend on which of several nearly tied arrangements is lowest. In 33 of our first 94 watered films with several forms, those within 0.1 eV of each other differed by over 0.5 eV in the vacuum's step, and by up to 1.9 eV, or 30% of an ionisation energy. One-shot gaps are wider than self-consistent ones by 10% in TiO2, 32% in CeO2, and within 5% of them in our other compounds that had both."], "members": [{"member": "HfO2", "note": "A film that we count as having left this phase is 0.11 J/m² lower in r²SCAN+rVV10. Any faces with which it leaves its phase are passed over, so its faces needn't be those that it has at other thicknesses. The bare film that its change counts from is only metastable, 0.05 J/m² over one that has left the phase, in r²SCAN+rVV10.", "r²SCAN+rVV10": 4.78, "one-shot HSE06": 5.56, "HSE06": 5.5}, {"member": "ZrO2", "r²SCAN+rVV10": 4.91, "one-shot HSE06": 5.76, "HSE06": 5.67}, {"member": "Hf0.5Zr0.5O2", "note": "A film that we count as having left this phase is 0.06 J/m² lower in r²SCAN+rVV10. The bare film that its change counts from is only metastable, 0.02 J/m² over one that has left the phase, in r²SCAN+rVV10.", "r²SCAN+rVV10": 4.85, "one-shot HSE06": 5.64, "HSE06": 5.57}], "agreement": {"margin": 0.05, "all methods": {"on_each_member's_sign": {"agree": 3, "disagree": 0}, "on_each_pair's_order": {"agree": 3, "disagree": 0}}, "one-shot HSE06 against r²SCAN+rVV10": {"on_each_member's_sign": {"agree": 3, "disagree": 0}, "on_each_pair's_order": {"agree": 3, "disagree": 0}, "mean_difference": 0.807, "mean_absolute_difference_as_percent_of_the_mean_size": 16.6, "mean_absolute_difference_in_changes_between_members_as_percent_of_their_mean_size": 53.8}, "HSE06 against r²SCAN+rVV10": {"on_each_member's_sign": {"agree": 3, "disagree": 0}, "on_each_pair's_order": {"agree": 3, "disagree": 0}, "mean_difference": 0.733, "mean_absolute_difference_as_percent_of_the_mean_size": 15.1, "mean_absolute_difference_in_changes_between_members_as_percent_of_their_mean_size": 30.8}}}, {"quantity": "the crystal's ionisation energy through the film's faces, as their mean, in eV", "methods_and_checks": ["Single points, in VASP unless another code is named, on r²SCAN+rVV10 structures that the learned potential PET-MAD searched, at 0 K with static nuclei. One-shot HSE06 is HSE06's energy and levels on r²SCAN+rVV10's orbitals, without self-consistency. The crystals' ionisation energies in HSE06, one-shot or self-consistent, against 9 from photoemission on oxides and GaN: 7% off on average (our mark is 10%), and 3 are too large in size; the changes between them are 71% off (mark 50%), and 24 of 27 go the right way. This missed our marks. A search with twice the effort, from another seed, found a lower form, by over 0.02 J/m², in 3 of 34 films with an ending or moved ions that keep their phase. The largest gain was 0.09 J/m², or 8% of their mean surface energy. The records give the forms so found, but a film with no such start may have missed as much. With hydrogen on the faces, the levels depend on which of several nearly tied arrangements is lowest. In 33 of our first 94 watered films with several forms, those within 0.1 eV of each other differed by over 0.5 eV in the vacuum's step, and by up to 1.9 eV, or 30% of an ionisation energy. One-shot gaps are wider than self-consistent ones by 10% in TiO2, 32% in CeO2, and within 5% of them in our other compounds that had both."], "members": [{"member": "HfO2", "note": "A film that we count as having left this phase is 0.11 J/m² lower in r²SCAN+rVV10. Any faces with which it leaves its phase are passed over, so its faces needn't be those that it has at other thicknesses. The bare film that its change counts from is only metastable, 0.05 J/m² over one that has left the phase, in r²SCAN+rVV10.", "r²SCAN+rVV10": 5.74, "one-shot HSE06": 6.45, "HSE06": 6.44}, {"member": "ZrO2", "r²SCAN+rVV10": 5.92, "one-shot HSE06": 6.63, "HSE06": 6.62}, {"member": "Hf0.5Zr0.5O2", "note": "A film that we count as having left this phase is 0.06 J/m² lower in r²SCAN+rVV10. The bare film that its change counts from is only metastable, 0.02 J/m² over one that has left the phase, in r²SCAN+rVV10.", "r²SCAN+rVV10": 5.85, "one-shot HSE06": 6.55, "HSE06": 6.53}], "agreement": {"margin": 0.05, "all methods": {"on_each_member's_sign": {"agree": 3, "disagree": 0}, "on_each_pair's_order": {"agree": 3, "disagree": 0}}, "one-shot HSE06 against r²SCAN+rVV10": {"on_each_member's_sign": {"agree": 3, "disagree": 0}, "on_each_pair's_order": {"agree": 3, "disagree": 0}, "mean_difference": 0.707, "mean_absolute_difference_as_percent_of_the_mean_size": 12.1, "mean_absolute_difference_in_changes_between_members_as_percent_of_their_mean_size": 5.6}, "HSE06 against r²SCAN+rVV10": {"on_each_member's_sign": {"agree": 3, "disagree": 0}, "on_each_pair's_order": {"agree": 3, "disagree": 0}, "mean_difference": 0.693, "mean_absolute_difference_as_percent_of_the_mean_size": 11.9, "mean_absolute_difference_in_changes_between_members_as_percent_of_their_mean_size": 11.1}}}, {"quantity": "the energy of the change from the bare film, against free H2O at 0 K, in eV for each (H2O taken up)", "methods_and_checks": ["Single points, in VASP unless another code is named, on r²SCAN+rVV10 structures that the learned potential PET-MAD searched, at 0 K with static nuclei. One-shot HSE06 is HSE06's energy and levels on r²SCAN+rVV10's orbitals, without self-consistency. r²SCAN+rVV10's adsorption energies of water, with no vibrations, against 10 heats measured on oxides' powders: 39% off on average (our mark is 25%), and 10 are too large in size; the changes between them are 59% off (mark 50%), and 26 of 33 go the right way. This missed our marks. r²SCAN+rVV10's adsorption energies of water and ammonia, with no vibrations, against 6 from thermal desorption off single faces of TiO2 and MgO: 24% off on average (our mark is 25%), and 5 are too large in size; the changes between them are 40% off (mark 50%), and 6 of 6 go the right way. This met our marks. r²SCAN+rVV10's surface energies with water, against 7 measured on powders: 62% off on average (our mark is 25%), and 0 are too large in size; the changes between them are 92% off (mark 50%), and 13 of 17 go the right way. This missed our marks. A search with twice the effort, from another seed, found a lower form, by over 0.02 J/m², in 3 of 34 films with an ending or moved ions that keep their phase. The largest gain was 0.09 J/m², or 8% of their mean surface energy. The records give the forms so found, but a film with no such start may have missed as much."], "members": [{"member": "HfO2", "note": "A film that we count as having left this phase is 0.11 J/m² lower in r²SCAN+rVV10. Any faces with which it leaves its phase are passed over, so its faces needn't be those that it has at other thicknesses. The bare film that its change counts from is only metastable, 0.05 J/m² over one that has left the phase, in r²SCAN+rVV10.", "r²SCAN+rVV10": -1.281, "r²SCAN": -1.139, "PBEsol": -1.103, "LDA": -1.494, "one-shot HSE06": -0.961, "HSE06": -0.964}, {"member": "ZrO2", "r²SCAN+rVV10": -1.243, "r²SCAN": -1.106, "PBEsol": -1.083, "LDA": -1.463, "one-shot HSE06": -0.947, "HSE06": -0.949}, {"member": "Hf0.5Zr0.5O2", "note": "A film that we count as having left this phase is 0.06 J/m² lower in r²SCAN+rVV10. The bare film that its change counts from is only metastable, 0.02 J/m² over one that has left the phase, in r²SCAN+rVV10.", "r²SCAN+rVV10": -1.263, "r²SCAN": -1.124, "PBEsol": -1.094, "LDA": -1.477, "one-shot HSE06": -0.956, "HSE06": -0.958}], "agreement": {"margin": 0.03, "all methods": {"on_each_member's_sign": {"agree": 3, "disagree": 0}, "on_each_pair's_order": {"agree": 0, "disagree": 0, "too_close_to_tell": 3}}, "r²SCAN against r²SCAN+rVV10": {"on_each_member's_sign": {"agree": 3, "disagree": 0}, "on_each_pair's_order": {"agree": 1, "disagree": 0, "too_close_to_tell": 2}, "mean_difference": 0.139, "mean_absolute_difference_as_percent_of_the_mean_size": 11.0, "mean_absolute_difference_in_changes_between_members_as_percent_of_their_mean_size": null}, "PBEsol against r²SCAN+rVV10": {"on_each_member's_sign": {"agree": 3, "disagree": 0}, "on_each_pair's_order": {"agree": 0, "disagree": 0, "too_close_to_tell": 3}, "mean_difference": 0.169, "mean_absolute_difference_as_percent_of_the_mean_size": 13.4, "mean_absolute_difference_in_changes_between_members_as_percent_of_their_mean_size": null}, "LDA against r²SCAN+rVV10": {"on_each_member's_sign": {"agree": 3, "disagree": 0}, "on_each_pair's_order": {"agree": 1, "disagree": 0, "too_close_to_tell": 2}, "mean_difference": -0.216, "mean_absolute_difference_as_percent_of_the_mean_size": 17.1, "mean_absolute_difference_in_changes_between_members_as_percent_of_their_mean_size": null}, "one-shot HSE06 against r²SCAN+rVV10": {"on_each_member's_sign": {"agree": 3, "disagree": 0}, "on_each_pair's_order": {"agree": 0, "disagree": 0, "too_close_to_tell": 3}, "mean_difference": 0.308, "mean_absolute_difference_as_percent_of_the_mean_size": 24.4, "mean_absolute_difference_in_changes_between_members_as_percent_of_their_mean_size": null}, "HSE06 against r²SCAN+rVV10": {"on_each_member's_sign": {"agree": 3, "disagree": 0}, "on_each_pair's_order": {"agree": 0, "disagree": 0, "too_close_to_tell": 3}, "mean_difference": 0.305, "mean_absolute_difference_as_percent_of_the_mean_size": 24.2, "mean_absolute_difference_in_changes_between_members_as_percent_of_their_mean_size": null}}}, {"quantity": "the mean surface stress, in N/m", "methods_and_checks": ["Single points, in VASP unless another code is named, on r²SCAN+rVV10 structures that the learned potential PET-MAD searched, at 0 K with static nuclei. One-shot HSE06 is HSE06's energy and levels on r²SCAN+rVV10's orbitals, without self-consistency. It hasn't been checked against measurements. A search with twice the effort, from another seed, found a lower form, by over 0.02 J/m², in 3 of 34 films with an ending or moved ions that keep their phase. The largest gain was 0.09 J/m², or 8% of their mean surface energy. The records give the forms so found, but a film with no such start may have missed as much."], "members": [{"member": "HfO2", "note": "A film that we count as having left this phase is 0.11 J/m² lower in r²SCAN+rVV10. Any faces with which it leaves its phase are passed over, so its faces needn't be those that it has at other thicknesses. The bare film that its change counts from is only metastable, 0.05 J/m² over one that has left the phase, in r²SCAN+rVV10.", "r²SCAN+rVV10": -0.15}, {"member": "ZrO2", "r²SCAN+rVV10": -0.15}, {"member": "Hf0.5Zr0.5O2", "note": "A film that we count as having left this phase is 0.06 J/m² lower in r²SCAN+rVV10. The bare film that its change counts from is only metastable, 0.02 J/m² over one that has left the phase, in r²SCAN+rVV10.", "r²SCAN+rVV10": -0.11}]}]}